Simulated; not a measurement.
{"series": "Ions by the loss of I from SbIₙ, in the gas", "what_changes": "the number of I ligands, n", "about": "These values are gathered from the members' own records, and the series may have further members that aren't given here. A pair of members is compared in the methods that have both. The methods disagree on it if two put it in opposite orders, each by more than any stated margin, and it's otherwise too close to tell if one is within that margin. Signs are counted likewise. A percentage is null where the mean size is within the margin. Agreement between methods doesn't show that they're right.", "quantities": [{"quantity": "the threshold at 0 K of dissociative attachment, with the electron on what is lost, in eV", "methods_and_checks": ["A threshold is the least energy that an electron has to bring for the parts at rest, with no barrier or resonance calculated, and a negative one means that the step gives out energy. Single points in PySCF, in a triple-zeta basis with diffuse functions (quadruple zeta for CCSD(T)), on ωB97X-D3(BJ) structures, with a shared spin–orbit shift and, unless the value is vertical, zero-point energy. A member may never have been made. Each ion has the lowest form that any start reached. Other isomers weren't searched for, and may lie lower. Thresholds of attachment aren't checked against measurements."], "members": [{"member": "e⁻ + SbI → Sb + I⁻", "ωB97M-V": -0.92, "PBE0-D3(BJ)": -0.78, "r²SCAN-D4": -0.81, "B2GP-PLYP-D3(BJ)": -0.82, "CCSD(T)": -1.03}, {"member": "e⁻ + SbI2 → SbI + I⁻", "ωB97M-V": -0.99, "PBE0-D3(BJ)": -0.85, "r²SCAN-D4": -0.93, "B2GP-PLYP-D3(BJ)": -0.85, "CCSD(T)": -1.02}, {"member": "e⁻ + SbI3 → SbI2 + I⁻", "ωB97M-V": -1.0, "PBE0-D3(BJ)": -0.87, "r²SCAN-D4": -0.98, "B2GP-PLYP-D3(BJ)": -0.83, "CCSD(T)": -0.96}], "agreement": {"margin": 0.05, "all methods": {"on_each_member's_sign": {"agree": 3, "disagree": 0}, "on_each_pair's_order": {"agree": 0, "disagree": 1, "too_close_to_tell": 2}}, "PBE0-D3(BJ) against ωB97M-V": {"on_each_member's_sign": {"agree": 3, "disagree": 0}, "on_each_pair's_order": {"agree": 2, "disagree": 0, "too_close_to_tell": 1}, "mean_difference": 0.137, "mean_absolute_difference_as_percent_of_the_mean_size": 14.1, "mean_absolute_difference_in_changes_between_members_as_percent_of_their_mean_size": 12.5}, "r²SCAN-D4 against ωB97M-V": {"on_each_member's_sign": {"agree": 3, "disagree": 0}, "on_each_pair's_order": {"agree": 2, "disagree": 0, "too_close_to_tell": 1}, "mean_difference": 0.0633, "mean_absolute_difference_as_percent_of_the_mean_size": 6.5, "mean_absolute_difference_in_changes_between_members_as_percent_of_their_mean_size": 112.5}, "B2GP-PLYP-D3(BJ) against ωB97M-V": {"on_each_member's_sign": {"agree": 3, "disagree": 0}, "on_each_pair's_order": {"agree": 0, "disagree": 0, "too_close_to_tell": 3}, "mean_difference": 0.137, "mean_absolute_difference_as_percent_of_the_mean_size": 14.1, "mean_absolute_difference_in_changes_between_members_as_percent_of_their_mean_size": 87.5}, "CCSD(T) against ωB97M-V": {"on_each_member's_sign": {"agree": 3, "disagree": 0}, "on_each_pair's_order": {"agree": 0, "disagree": 1, "too_close_to_tell": 2}, "mean_difference": -0.0333, "mean_absolute_difference_as_percent_of_the_mean_size": 6.2, "mean_absolute_difference_in_changes_between_members_as_percent_of_their_mean_size": 187.5}}}, {"quantity": "the threshold at 0 K of dissociative ionisation, in eV", "methods_and_checks": ["A threshold is the least energy that an electron has to bring for the parts at rest, with no barrier or resonance calculated, and a negative one means that the step gives out energy. Single points in PySCF, in a triple-zeta basis with diffuse functions (quadruple zeta for CCSD(T)), on ωB97X-D3(BJ) structures, with a shared spin–orbit shift and, unless the value is vertical, zero-point energy. A member may never have been made. Each ion has the lowest form that any start reached. Other isomers weren't searched for, and may lie lower. The check that follows covers only the members that are marked as within it. On 16 measured thresholds of dissociative ionisation (of halomethanes, three hydrides and three carbonyls), ωB97M-V is off by a mean of 0.25 eV (2.1%), which passes the limit of 3% that was set beforehand, as do its trends."], "members": [{"member": "e⁻ + SbI → Sb⁺ + I + 2 e⁻", "note": "One determinant may give only part of the spin–orbit lowering of the free Sb⁺, so thresholds that produce it may be too high.", "ωB97M-V": 10.59, "PBE0-D3(BJ)": 10.92, "r²SCAN-D4": 11.06, "B2GP-PLYP-D3(BJ)": 10.7, "CCSD(T)": 10.61}, {"member": "e⁻ + SbI2 → SbI⁺ + I + 2 e⁻", "ωB97M-V": 9.96, "PBE0-D3(BJ)": 10.14, "r²SCAN-D4": 10.13, "B2GP-PLYP-D3(BJ)": 9.99, "CCSD(T)": 9.89}, {"member": "e⁻ + SbI3 → SbI2⁺ + I + 2 e⁻", "ωB97M-V": 9.82, "PBE0-D3(BJ)": 9.88, "r²SCAN-D4": 9.81, "B2GP-PLYP-D3(BJ)": 9.8, "CCSD(T)": 9.72}], "agreement": {"margin": 0.05, "all methods": {"on_each_member's_sign": {"agree": 3, "disagree": 0}, "on_each_pair's_order": {"agree": 3, "disagree": 0}}, "PBE0-D3(BJ) against ωB97M-V": {"on_each_member's_sign": {"agree": 3, "disagree": 0}, "on_each_pair's_order": {"agree": 3, "disagree": 0}, "mean_difference": 0.19, "mean_absolute_difference_as_percent_of_the_mean_size": 1.9, "mean_absolute_difference_in_changes_between_members_as_percent_of_their_mean_size": 35.1}, "r²SCAN-D4 against ωB97M-V": {"on_each_member's_sign": {"agree": 3, "disagree": 0}, "on_each_pair's_order": {"agree": 3, "disagree": 0}, "mean_difference": 0.21, "mean_absolute_difference_as_percent_of_the_mean_size": 2.1, "mean_absolute_difference_in_changes_between_members_as_percent_of_their_mean_size": 62.3}, "B2GP-PLYP-D3(BJ) against ωB97M-V": {"on_each_member's_sign": {"agree": 3, "disagree": 0}, "on_each_pair's_order": {"agree": 3, "disagree": 0}, "mean_difference": 0.04, "mean_absolute_difference_as_percent_of_the_mean_size": 0.5, "mean_absolute_difference_in_changes_between_members_as_percent_of_their_mean_size": 16.9}, "CCSD(T) against ωB97M-V": {"on_each_member's_sign": {"agree": 3, "disagree": 0}, "on_each_pair's_order": {"agree": 3, "disagree": 0}, "mean_difference": -0.05, "mean_absolute_difference_as_percent_of_the_mean_size": 0.6, "mean_absolute_difference_in_changes_between_members_as_percent_of_their_mean_size": 15.6}}}, {"quantity": "the threshold at 0 K of dissociative attachment, with the electron on what remains, in eV", "methods_and_checks": ["A threshold is the least energy that an electron has to bring for the parts at rest, with no barrier or resonance calculated, and a negative one means that the step gives out energy. Single points in PySCF, in a triple-zeta basis with diffuse functions (quadruple zeta for CCSD(T)), on ωB97X-D3(BJ) structures, with a shared spin–orbit shift and, unless the value is vertical, zero-point energy. A member may never have been made. Each ion has the lowest form that any start reached. Other isomers weren't searched for, and may lie lower. Thresholds of attachment aren't checked against measurements."], "members": [{"member": "e⁻ + SbI → Sb⁻ + I", "ωB97M-V": 0.94, "PBE0-D3(BJ)": 1.13, "r²SCAN-D4": 1.11, "B2GP-PLYP-D3(BJ)": 1.12, "CCSD(T)": 0.92}, {"member": "e⁻ + SbI2 → SbI⁻ + I", "ωB97M-V": 0.23, "PBE0-D3(BJ)": 0.49, "r²SCAN-D4": 0.49, "B2GP-PLYP-D3(BJ)": 0.46, "CCSD(T)": 0.26}, {"member": "e⁻ + SbI3 → SbI2⁻ + I", "note": "The methods disagree on the spin of SbI2⁻: the singlet is lower in ωB97M-V, by up to 0.04 eV. The relaxed SbI2⁻ is taken as the triplet in every method.", "ωB97M-V": -0.2, "PBE0-D3(BJ)": -0.04, "r²SCAN-D4": -0.15, "B2GP-PLYP-D3(BJ)": 0.0, "CCSD(T)": -0.14}], "agreement": {"margin": 0.05, "all methods": {"on_each_member's_sign": {"agree": 2, "disagree": 0, "too_close_to_tell": 1}, "on_each_pair's_order": {"agree": 3, "disagree": 0}}, "PBE0-D3(BJ) against ωB97M-V": {"on_each_member's_sign": {"agree": 2, "disagree": 0, "too_close_to_tell": 1}, "on_each_pair's_order": {"agree": 3, "disagree": 0}, "mean_difference": 0.203, "mean_absolute_difference_as_percent_of_the_mean_size": 44.5, "mean_absolute_difference_in_changes_between_members_as_percent_of_their_mean_size": 8.8}, "r²SCAN-D4 against ωB97M-V": {"on_each_member's_sign": {"agree": 3, "disagree": 0}, "on_each_pair's_order": {"agree": 3, "disagree": 0}, "mean_difference": 0.16, "mean_absolute_difference_as_percent_of_the_mean_size": 35.0, "mean_absolute_difference_in_changes_between_members_as_percent_of_their_mean_size": 18.4}, "B2GP-PLYP-D3(BJ) against ωB97M-V": {"on_each_member's_sign": {"agree": 2, "disagree": 0, "too_close_to_tell": 1}, "on_each_pair's_order": {"agree": 3, "disagree": 0}, "mean_difference": 0.203, "mean_absolute_difference_as_percent_of_the_mean_size": 44.5, "mean_absolute_difference_in_changes_between_members_as_percent_of_their_mean_size": 4.4}, "CCSD(T) against ωB97M-V": {"on_each_member's_sign": {"agree": 3, "disagree": 0}, "on_each_pair's_order": {"agree": 3, "disagree": 0}, "mean_difference": 0.0233, "mean_absolute_difference_as_percent_of_the_mean_size": 8.0, "mean_absolute_difference_in_changes_between_members_as_percent_of_their_mean_size": 7.0}}}]}